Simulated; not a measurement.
{"step": "HCOOH* → HCO* + OH*", "covered_by": "Cl*, 10 in the cell, or 8.9 a nm²", "face": "Mo(110)", "about": "Part of a network of reactions for the thermal atomic layer deposition of Mo on itself. The slab was cut from the crystal at rev-vdW-DF2's lattice (a = 3.149 Å), and is 6.7 Å thick, with its lowest 50% of atoms held. In rev-vdW-DF2's tests of this slab with Cl, CO and an adatom, a finer k-mesh than the energies' moved an energy of adsorption by up to 0.03 eV (1.5%), a wider cell (where the site was the same) by 0.02 eV (0.8%), and more held layers by 0.02 eV (0.9%), where the percentages are of those energies' mean size. ", "method": "Plane-wave PAW DFT in our DFT code. rev-vdW-DF2 made the structures and vibrations, from starts that learned potentials proposed, and r²SCAN+rVV10, optB88-vdW and RPBE are single points on those structures. optB88-vdW is close kin to rev-vdW-DF2, so their agreement shows little. RPBE has no dispersion, so it binds large fragments too weakly, to the slab and to each other. A star marks what is adsorbed. Energies are electronic, with no zero-point energy unless they say so. PET-MAD ran with D3 dispersion. The slab is Mo64, with its lowest 32 atoms held, in a cell of 1.12 nm² by 22.5 Å, with a dipole correction. Its k-mesh is 2×2 shifted for structures and 3×3 for energies, which are extrapolated from a Gaussian smearing of 0.2 eV. Each energy had a search for lower electronic states. rev-vdW-DF2's also tested for a magnet, and the other methods have spin only where it found one. In a bond or a structure the slab's atoms are marked (s) and the layer's (l), and z is from the slab's highest atom under the layer alone. Atoms count as bonded within 1.22 times the sum of their covalent radii plus 0.1 Å, and hollows of different stacking aren't told apart. Wavenumbers are with the slab held still, so by the reduced mass the stretch of a bond to one of its atoms is too low, by up to about half where that atom is much the lighter. The layer is held still too, so the stretch of a heavy atom's bond to one of its light atoms can be several times too low. The layer's copies are spectators, and whatever the equation names is added to them. Every structure has that same count, which stay whole on the slab but are arranged anew, and its energy is taken against the layer alone, as its own search arranged it, which needn't be the lowest way. What is added can squeeze the spectators into the rest of a small cell, which can cost more than on a wide face at this coverage. Only a metal atom that is added, bare or in a complex, may bond to spectators, and not if one of its ligands is their like. Any other bond to one counts as another species, and so as another step. Whether such a layer would form, or last at a process's temperature, isn't tested here. Each reactant and product is at its lowest found, in a cell of its own with the whole layer.", "the_layer_alone_in_rev-vdW-DF2": {"copies_by_their_bonds": {"Cl to 3 Mo": 10}}, "search": "The learned potential PET-MAD began 18 scans and 40 guesses with the bonds half made, tried tops in 96 further arrangements of the spectators, and refined the lowest. DFT tried 3 of its lowest paths, and a lower one may exist. Moves between sites, of the spectators too, are taken to be faster than the step.", "known_errors": ["Against 15 barriers of small molecules on Ru, Rh, Ir and NiAl, derived from measurements (three are those of functionals that match molecular beams, one of them RPBE), the mean absolute error was 0.41 eV (46% of the mean size) in rev-vdW-DF2, 0.50 (55%) in r²SCAN+rVV10, 0.35 (39%) in optB88-vdW and 0.16 (18%) in RPBE. On average rev-vdW-DF2 put the 7 from the gas 0.56 eV (77%) too low, the 5 splittings on the surface 0.29 eV (31%) too low and the 3 recombinations 0.28 eV (22%) too high. In rev-vdW-DF2, 29 differences between them of over 0.2 eV (0.87 on average) were 58% off, and 86% had the right sign. So rev-vdW-DF2 missed our pass mark (0.2 eV and 25%, with differences under 50% off and 85% right in sign). RPBE met it. Trends between faces are barely tested. No measured case had a halogen, a precursor or a large ligand, or was on Mo or a silicide.", "That check is of clean faces. Among spectators only two values were checked, water's binding among O on Ru and CO's barrier to burning among O on Rh (with 0.44 of a layer, against the measured 0.5), and the mean absolute error was 0.18 eV (20% of the mean size) in rev-vdW-DF2, 0.33 (37%) in r²SCAN+rVV10, 0.18 (21%) in optB88-vdW and 0.27 (30%) in RPBE. These are too few for a pass.", "A lower arrangement may exist. A fragment that is no step's reactant has seldom had such a start.", "Of 161 random states and tops on covered faces, a search twice as long from another seed found one lower by over 0.1 eV for 29 (18%), by 1.12 eV at most, and only a higher one for 25. It found one for 1 of the 2 that had none.", "In 14 random cases with no spin in the narrower cells, VASP's r²SCAN+rVV10 gave the saddles' heights over their two ends within 0.008 eV of this program's on average (1.0% of their mean size), and 0.04 eV at worst."], "outcome": "The top is a saddle that was converged on DFT's forces, with a negative curvature along its mode. DFT relaxations from its two sides gave the structures before and after it. Those could stop at 0.05 eV/Å, so either may be a shelf and no true minimum.", "top_above_the_reactants_eV": {"covered": {"rev-vdW-DF2": 0.89, "r²SCAN+rVV10": 0.72, "optB88-vdW": 1.02, "RPBE": 2.21, "range": "1.49 eV, 123% of their mean size (0.30 eV without RPBE)"}, "clean": {"rev-vdW-DF2": 0.25, "r²SCAN+rVV10": 0.28, "optB88-vdW": 0.22, "RPBE": 0.21}}, "top_above_the_free_molecule_eV": {"covered": {"rev-vdW-DF2": 0.65, "r²SCAN+rVV10": 0.43, "optB88-vdW": 0.71, "RPBE": 2.29, "range": "1.86 eV, 182% of their mean size (0.28 eV without RPBE)", "signs": "agree"}, "clean": {"rev-vdW-DF2": -1.44, "r²SCAN+rVV10": -1.65, "optB88-vdW": -1.5, "RPBE": -0.46}}, "top_above_the_products_eV": {"covered": {"rev-vdW-DF2": 1.6, "r²SCAN+rVV10": 1.79, "optB88-vdW": 1.6, "RPBE": 1.45, "range": "0.34 eV, 21% of their mean size (0.19 eV without RPBE)"}, "clean": {"rev-vdW-DF2": 1.75, "r²SCAN+rVV10": 1.91, "optB88-vdW": 1.72, "RPBE": 1.6}}, "reaction_energy_eV": {"covered": {"rev-vdW-DF2": -0.71, "r²SCAN+rVV10": -1.07, "optB88-vdW": -0.58, "RPBE": 0.75, "range": "1.82 eV, 234% of their mean size (0.49 eV without RPBE)", "signs": "differ, but only by RPBE's"}, "clean": {"rev-vdW-DF2": -1.5, "r²SCAN+rVV10": -1.63, "optB88-vdW": -1.49, "RPBE": -1.39}}, "rise_of_the_top_from_the_clean_face_eV": {"rev-vdW-DF2": 2.09, "r²SCAN+rVV10": 2.08, "optB88-vdW": 2.21, "RPBE": 2.75, "range": "0.67 eV, 29% of their mean size (0.13 eV without RPBE)", "signs": "agree"}, "rates": {"about": "By transition-state theory, at kT/h over the highest in free energy of the top and the two sides, with no tunnelling, diffusion or count of equivalent paths. Where two fragments meet, a constant is per site, and is to be multiplied by both coverages. The adsorbate's atoms vibrate harmonically on a rigid slab, with imaginary modes and those under 50 cm⁻¹ raised to that, which understates the entropy of what is loosely bound. They leave out the layer's own vibrations and the entropy of its arrangements.", "°C": [200, 300, 400], "forward": {"rev-vdW-DF2_zero_point_change_to_the_top_eV": -0.06, "rev-vdW-DF2_prefactor_over_the_top_at_300_°C_per_s": "7.2e+09", "log10_rate_constant_per_s": {"rev-vdW-DF2": [1.1, 2.6, 3.6], "r²SCAN+rVV10": [2.9, 4.1, 4.9], "optB88-vdW": [-0.4, 1.4, 2.6], "RPBE": [-13.0, -9.0, -6.2], "range": [15.9, 13.1, 11.1], "range_without_RPBE": [3.3, 2.7, 2.3]}}, "backward": {"rev-vdW-DF2_zero_point_change_to_the_top_eV": -0.02, "rev-vdW-DF2_prefactor_over_the_top_at_300_°C_per_s": "1.3e+13", "log10_rate_constant_per_s": {"rev-vdW-DF2": [-3.9, -0.9, 1.3], "r²SCAN+rVV10": [-5.8, -2.5, -0.1], "optB88-vdW": [-3.9, -0.9, 1.2], "RPBE": [-2.3, 0.5, 2.4], "range": [3.5, 3.0, 2.5], "range_without_RPBE": [1.9, 1.6, 1.4]}}, "from_the_gas": {"about": "Of an ideal gas that is trapped at every collision, and then either leaves or takes this step, on 15 sites a nm². It assumes a free way to where the path begins, which may be a ready hole in the layer, so the real chance may be orders of magnitude lower.", "collisions_per_site_and_s_at_10_Pa": [12000.0, 11000.0, 10000.0], "log10_chance_per_collision_if_the_way_in_is_free": {"rev-vdW-DF2": [-12.0, -10.8, -9.8], "r²SCAN+rVV10": [-9.7, -8.8, -8.2], "optB88-vdW": [-12.7, -11.3, -10.3], "RPBE": [-29.6, -25.2, -22.2], "range": [19.9, 16.4, 14.0], "range_without_RPBE": [3.0, 2.5, 2.1]}}}, "in_rev-vdW-DF2": {"apart": {"HCOOH*": "it lies clear of the slab", "HCO*": "C to 3 Mo; O to 2 Mo", "OH*": "O to 3 Mo"}, "along_the_path": {"before": {"eV_against_the_top_on_the_structures_mesh": -0.3, "parting_C2–O4_Å": 1.48, "bonded": "O to 2 Mo; C to 2 Mo; O to 1 Mo"}, "top": {"eV_against_the_top_on_the_structures_mesh": 0.0, "parting_C2–O4_Å": 1.95, "bonded": "O to 2 Mo; C to 3 Mo; O to 1 Mo"}, "after": {"eV_against_the_top_on_the_structures_mesh": -1.47, "parting_C2–O4_Å": 2.93, "bonded": "O to 2 Mo; C to 3 Mo; O to 3 Mo"}}, "at_the_top": {"bonds_to_the_slab_Å": {"O1–Mo(s)": [2.15, 2.17], "C2–Mo(s)": [2.19, 2.42, 2.57], "O4–Mo(s)": [2.1]}, "own_bonds_Å": {"O1–C2": 1.33, "C2–H3": 1.1, "O4–H5": 0.98}, "bader_charge_e": -1.13, "bader_charges_e": {"O1": -1.13, "C2": 0.39, "H3": 0.07, "O4": -1.0, "H5": 0.55}, "work_function_eV": {"the_layer_alone": 4.63, "with_it": 4.52}, "wavenumbers_cm-1": "296i 223 237 312 329 405 420 503 622 681 959 1163 1262 2934 3597", "to_the_nearest_spectators_Å": ["O1–Cl(l) 2.66", "O4–Cl(l) 2.84", "C2–Cl(l) 2.88"], "structure_Å": "O1 0.00 0.00 1.35; C2 1.30 -0.24 1.47; H3 1.57 -0.55 2.49; O4 1.87 1.59 1.83; H5 2.77 1.51 2.21; Mo(s) -0.16 -1.37 -0.32; Mo(s) -0.99 1.19 -0.14; Mo(s) 2.53 -1.18 -0.07; Mo(s) 1.82 1.38 -0.25; Cl(l) -2.61 0.36 1.72; Cl(l) -0.64 2.91 1.64; Cl(l) 4.15 -0.47 1.75"}}, "notes": ["HCOOH* is bound differently on the clean face (O to 2 Mo; C to 1 Mo; O to 1 Mo), so the two faces' values are of unlike states."], "run_times": ["a search for a fragment's layers with the learned potential PET-MAD (80 atoms): 1,005 s on 16 vCPUs (AMD EPYC).", "anneals by molecular dynamics, and relaxations with a learned potential, and not DFT (74 atoms): 76 s on one shared H100.", "relaxations with a learned potential, and not DFT (74 atoms): 2 s on one shared H100.", "rev-vdW-DF2 relaxation of a slab in our DFT code, 5 runs (74 atoms): 46 to 83 s each on 16 vCPUs (AMD EPYC).", "rev-vdW-DF2 single point on a slab in our DFT code, with a search for lower electronic states, 3 runs (74 to 79 atoms): 24 to 638 s each on 16 vCPUs (AMD EPYC, Intel Xeon).", "a search for a fragment's poses with the learned potential PET-MAD (69 atoms): 295 s on 16 vCPUs (AMD EPYC).", "a search for a step's saddles with the learned potential PET-MAD, 2 runs (69 to 79 atoms): 391 to 1,509 s each on 16 vCPUs (AMD EPYC).", "a search for a fragment's poses among spectators with the learned potential PET-MAD (79 atoms): 585 s on 16 vCPUs (Intel Xeon).", "rev-vdW-DF2 search for a saddle and its ends in our DFT code, with the learned potential PET-MAD choosing the steps (79 atoms): 2,229 s on 16 vCPUs (AMD EPYC).", "r²SCAN+rVV10 single point on a slab in our DFT code, with a search for lower electronic states, 2 runs (74 to 79 atoms): 142 to 675 s each on 16 vCPUs (AMD EPYC, Intel Xeon).", "optB88-vdW single point on a slab in our DFT code, with a search for lower electronic states, 2 runs (74 to 79 atoms): 40 to 191 s each on 16 vCPUs (AMD EPYC, Intel Xeon).", "RPBE single point on a slab in our DFT code, with a search for lower electronic states, 2 runs (74 to 79 atoms): 28 to 136 s each on 16 vCPUs (AMD EPYC, Intel Xeon).", "rev-vdW-DF2 force constants of an adsorbate by finite differences in our DFT code (79 atoms): 633 s on 16 vCPUs (Intel Xeon)."]}